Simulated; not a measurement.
{"formula": "AsN", "space_group": "Cm", "property": "Bader charges", "method": {"name": "r²SCAN+rVV10, with Bader's analysis of the density", "program": "our DFT code", "known_error": "In our tests on over 100 crystals, our DFT code's and VASP's mean charges of an element differed by 0.01 e in the median, and by about 0.3 e at most, in perchlorates, where our DFT code's match a calculation with all the electrons."}, "notes": ["A Bader charge is not an oxidation state: in a salt it's usually smaller, and in an alloy it also counts how the atoms share the space.", "Our own script averages the atoms' charges, and gives any maximum of the density on a bond between two like atoms of a non-metal or metalloid to those atoms.", "The remaining notes are on the crystal's structure and ground state.", "The gap in r²SCAN+rVV10 is typically 20 to 30% too narrow, by our tests."], "values": {"mean_charges_e": {"As": 0.02, "N": -0.02}, "mean_basin_volumes_Å3": {"As": 28.0, "N": 18.7}}, "structure": {"cell": {"a": 6.187, "b": 3.564, "c": 9.074, "beta": 109.69}, "sites": [["As", "2a", 0, 0, 0], ["As", "2a", 0.4125, 0, 0.1604], ["N", "2a", 0.1305, 0, 0.6334], ["N", "2a", 0.9724, 0, 0.5319]], "relaxed_in": "r²SCAN+rVV10", "starting_structure": "a calculated one from the Alexandria database"}, "ground_state": {"method": "r²SCAN+rVV10", "program": "our DFT code", "energy_above_hull_meV_per_atom": 23, "magnetic_order": "none"}, "notes_on_the_results": {"notes": ["The remaining notes are on the crystal's structure and ground state.", "The crystal's relaxation began in space group P1 with 4 atoms in the primitive cell, and ended within 0.03 Å of the higher symmetry of space group Cm."]}, "run_times": {"this_property": ["Our DFT code, r²SCAN+rVV10 single point with Bader charges (4 atoms, 432 k-points): 25 s on 4 vCPUs (AMD EPYC)."]}}